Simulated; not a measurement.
{"formula": "Tl3Mn2GeCl9", "space_group": "P-3m1", "property": "magnetic ground state among collinear orders", "method": {"name": "r²SCAN+U+rVV10 (U = 1.7 eV on Mn)", "program": "dft", "known_error": "On oxides and halides with a U in our tests, it told rightly whether a magnet has a net moment or is an antiferromagnet in 158 of 184, missed measured ordered moments by 0.3 μB on average, and gave an order to 10 of 11 that really have none. Its competing phases and elements may have used any of our builds. Put on one zero, their energies agreed within 0.13 meV per atom in nine of ten, but about one magnetic run in fifty ended in another state."}, "notes": ["The moments are spins alone, and a site's is that within a sphere whose radius is about 0.4 of its atom's shortest bond.", "The values with spin–orbit coupling rest on a further run, with no atom moved and the spins started along c. All the others leave it out.", "In our tests on five chlorides and bromides, the gap in r²SCAN with a U was up to 1.5 eV too narrow.", "With spin–orbit coupling a gap in r²SCAN+U+rVV10 is usually too narrow, so it needn't be nearer the real one than the gap without."], "caution": "Some of these results are doubtful; see the notes after them.", "values": {"magnetic_order": "antiferromagnetic", "kind_of_order_is_decided_in_this_method": true, "net_moment_μB_per_formula_unit": 0.0, "site_moments_μB": {"Mn": [4.42, -4.42]}, "with_spin_orbit": {"sizes_of_spin_moments_μB": {"Mn": 4.42}}, "without_it_on_the_same_k_points": {"sizes_of_spin_moments_μB": {"Mn": 4.42}}, "list_of_orders": [{"order": "the ground state's order (spins opposed in all of the Mn–Mn pairs at 5.01 Å and all at 7.23 Å)", "energy_meV_per_magnetic_atom": -23}, {"order": "spins opposed in all of the Mn–Mn pairs at 5.01 Å and none at 7.23 Å", "energy_meV_per_magnetic_atom": -19.0}, {"order": "spins opposed in 2/3 of the Mn–Mn pairs at 5.01 Å and 1/3 at 7.23 Å", "energy_meV_per_magnetic_atom": -16.7}, {"order": "spins opposed in 2/3 of the Mn–Mn pairs at 5.01 Å and 2/3 at 7.23 Å", "energy_meV_per_magnetic_atom": -12.8}, {"order": "parallel spins", "energy_meV_per_magnetic_atom": 0}]}, "structure": {"cell": {"a": 7.139, "c": 8.756}, "sites": [["Tl", "1a", 0, 0, 0], ["Tl", "2d", "1/3", "2/3", 0.3343], ["Mn", "2d", "1/3", "2/3", 0.8394], ["Ge", "1b", 0, 0, 0.5], ["Cl", "3e", 0.5, 0, 0], ["Cl", "6i", 0.1702, 0.8298, 0.6724]], "relaxed_in": "r²SCAN+U+rVV10 (U = 1.7 eV on Mn)", "starting_structure": "a calculated one from the Alexandria database"}, "ground_state": {"method": "r²SCAN+U+rVV10", "program": "dft", "energy_above_hull_meV_per_atom": 40}, "notes_on_the_results": {"notes": ["By their coarse meshes of k-points, the list's energies can be several meV off.", "Spins are opposed in all of the Mn–Mn pairs at 4.99 Å and in none at 7.14 Å. The spins form alternating (001) layers, 2.8 to 5.9 Å apart. The pairs that Cl bridges at over 140° are Mn–Cl–Mn at 4.99 Å (180°), all opposed.", "This is the lowest state found from eight collinear starts. The list's distances and energies, per Mn, are from rougher runs with fewer k-points, on the structure relaxed from parallel spins. With the two compared states relaxed and with the full k-points, this state lies 23 meV per Mn below parallel spins. The list leaves out further states, from −10.6 up."]}}